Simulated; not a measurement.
{"formula": "Sr3Co2RuO9", "space_group": "P1", "property": "Bader charges", "method": {"name": "r²SCAN+U (U = 2.3 eV on Co), with Bader's analysis of the density", "program": "our DFT code", "known_error": "In our tests on over 100 crystals, our DFT code's and VASP's mean charges of an element differed by 0.01 e in the median, and by about 0.3 e at most, in perchlorates, where our DFT code's match a calculation with all the electrons."}, "notes": ["Sites are numbered by element in the order of the structure's list, and are given only where an element's atoms differ by 0.05 e or more.", "A Bader charge is not an oxidation state: in a salt it's usually smaller, and in an alloy it also counts how the atoms share the space.", "Our own script averages the atoms' charges, and gives any maximum of the density on a bond between two like atoms of a non-metal or metalloid to those atoms.", "Electrons between the atoms, as in an electride, count as an atom's unless the density has a maximum there.", "The remaining notes are on the crystal's structure and ground state.", "r²SCAN+U can choose the wrong magnetic order, or give one to a crystal that really has none.", "With a U, an order of the d orbitals can distort a crystal far more than it really does."], "caution": "The crystal's structure or ground state is in some doubt; see the notes after the results.", "structure": {"cell": {"a": 5.495, "b": 5.537, "c": 6.772, "alpha": 89.12, "beta": 89.86, "gamma": 60.43}, "sites": [["Sr", "1a", 0, 0, 0], ["Sr", "1a", 0.3305, 0.3374, 0.6528], ["Sr", "1a", 0.663, 0.6672, 0.3269], ["Co", "1a", 0.3326, 0.3336, 0.1755], ["Co", "1a", 0.9978, 0.0001, 0.4798], ["Ru", "1a", 0.669, 0.6702, 0.8269], ["O", "1a", 0.0054, 0.4955, 0.9828], ["O", "1a", 0.1405, 0.1714, 0.3241], ["O", "1a", 0.1518, 0.6654, 0.3253], ["O", "1a", 0.3468, 0.8389, 0.6606], ["O", "1a", 0.5051, 0.9897, 0.9883], ["O", "1a", 0.5071, 0.505, 0.9888], ["O", "1a", 0.6491, 0.1584, 0.3239], ["O", "1a", 0.8232, 0.3566, 0.6593], ["O", "1a", 0.8388, 0.8448, 0.6704]], "relaxed_in": "r²SCAN+U (U = 2.3 eV on Co)", "starting_structure": "a calculated one from the Alexandria database"}, "values": {"mean_charges_e": {"Sr": 1.64, "Co": 1.73, "Ru": 2.21, "O": -1.18}, "charges_of_unlike_sites_e": {"O1": -1.15, "O2": -1.22, "O3": -1.26, "O4": -1.15, "O5": -1.14, "O6": -1.14, "O7": -1.22, "O8": -1.15, "O9": -1.17}, "mean_basin_volumes_Å3": {"Sr": 15.6, "Co": 7.3, "Ru": 9.1, "O": 12.1}}, "ground_state": {"method": "r²SCAN+U", "program": "our DFT code", "energy_above_hull_meV_per_atom": 26, "magnetic_order": "ferrimagnetic", "kind_of_order_is_decided_in_this_method": false}, "notes_on_the_results": {"notes": ["The remaining notes are on the crystal's structure and ground state.", "The crystal's structure is within 0.1 Å of space group C2.", "The crystal's relaxation began in space group P-3m1 with 15 atoms in the primitive cell, and didn't keep that symmetry.", "The magnetic order is undecided, since the lowest states are too close to rank with confidence.", "The ground state's Fermi level lies about 0.2 eV below a gap of about 0.4 eV, with 1 hole between them for every 15 atoms.", "The crystal comes out as a metal with its U, which suits insulators: a U favours moments, and an order of charges or orbitals that would open a gap can be missed.", "The ground state leaves out spin–orbit coupling, which is strong on Ru, and can change or remove the moments, and with them the order and any gap."]}, "run_times": {"this_property": ["Our DFT code, r²SCAN+U single point with Bader charges (15 atoms, 486 k-points, spin-polarised): 3.3 min on 16 vCPUs (AMD EPYC)."]}}